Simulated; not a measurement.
{"formula": "GaAs", "space_group": "F-43m", "property": "the optical frequencies, with the atoms that move in each", "method": {"name": "lattice dynamics at Γ, starting from the crystal as relaxed in r²SCANh", "program": "our DFT code", "run_in": "r²SCANh", "as_run": ["Our DFT code calculated the vibrations at Γ by perturbation theory in r²SCANh, for the relaxed crystal."], "in_general": "The harmonic frequencies at the zone centre of the primitive cell are calculated in the ground state's own method and magnetic order, for a metal or an insulator. They leave out the longitudinal shift, anharmonicity and the rest of the zone, so they can't show that a crystal is stable. Against 15 or more crystals' measurements, r²SCAN's and HSE06's highest frequency was typically 2 or 3% off, more if soft. Our DFT code gives the force constants, or VASP the forces on displaced atoms, from which our own scripts take them. The scripts impose the crystal's symmetry and the acoustic sum rule, and find the modes."}, "notes": ["Our DFT code calculated the vibrations at Γ by perturbation theory in r²SCANh, for the relaxed crystal."], "structure": {"cell": {"a": 5.656}, "sites": [["Ga", "4a", 0, 0, 0], ["As", "4c", 0.25, 0.25, 0.25]], "relaxed_in": "r²SCANh", "starting_structure": "a measured one from the Crystallography Open Database"}, "values": {"lowest_optical_vibration_at_Γ_in_cm⁻¹": 269, "highest_vibration_at_Γ_without_the_longitudinal_shift_in_cm⁻¹": 269}, "notes_on_the_results": {"notes": ["Optical vibrations at Γ in cm⁻¹: 269 (×3). Its kinetic energy is 52% Ga and 48% As. In a polar crystal these are the transverse frequencies.", "Each element's frequency in cm⁻¹, if one of its atoms moved in every primitive cell, all in step, with the other atoms held, as a root mean square over sites and directions: Ga 194 and As 187. That leaves out the forces between an atom and its own copies, the nearest 4.0 Å away, so an atom that moved alone could be far faster. The root mean square of all the frequencies at Γ, with the three acoustic ones as zero, is 190 cm⁻¹."]}, "run_times": {"this_calculation": ["Our DFT code, r²SCANh DFPT Γ-point phonons with their ground state (2 atoms, 8×8×8 k-mesh): 53 s on 16 vCPUs (Intel Xeon)."]}}